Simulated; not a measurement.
{"material": "amorphous SiO₂/largely crystalline HfO₂ with an oxide layer of 50% Al and 50% Be, at 3.6×10¹⁴ cations/cm²", "family": "thinner and thicker dipole layers between amorphous silica and largely crystalline hafnia", "design": {"dopant": "Be", "codopant": "Al", "share": 50, "cations": 4}, "added_cations_1e14_per_cm2": {"Al": 1.81, "Be": 1.81}, "method": "Learned potentials made this structure. NEP89 quenched the two films, and PET-MAD relaxed them, and then, with every mass set to 25 u, melted the middle of the stack at 5000 K, held it at 3200 K for 4.5 ps, cooled it to 1400 K in 9 ps and then to 100 K, and relaxed it. r²SCAN at 500 eV (PAW, Γ point, dipole correction) then relaxed it for up to 12 steps, towards 0.12 eV/Å. Atoms tagged 0 stayed where the potentials put them, and those tagged 2 moved as one body. The undoped stacks' and crystalline oxides' values were calculated beforehand in the DFT code, with the same PAW files. A threshold shift is the vacuum step of a blank, which is the same stack with a layer of HfO₂, less this stack's. The blank's layer has as many cations as this one. What HSE06 adds to the blank is taken from a blank with eight. No cell was tested for whether bonds still join the silica to the hafnia.", "check_against_measurements": "At this dose the method failed its check. With La, Al and Y, mean shifts from the blank were 0.165 V off, where predicting no shift gives 0.166, though the three came out in the measured order. From the stack with no layer, which wasn't the check's zero, they were 0.05 V off. The measured values were interpolated or scaled from other doses, and the other elements and quantities are unchecked at this one. Measured with Al alone, in other stacks: +40 mV for each 10¹⁴/cm² (Suarez-Segovia et al., IEEE Electron Device Letters), and +0.12 V for 0.56 nm of its oxide (Zheng et al., IEEE Transactions on Electron Devices, 2022). No measured shift was compared for Be.", "limits": "There is no silicon channel, gate metal or fixed charge, and the layer was put at the interface by hand. The potentials have no explicit long-range electrostatics. PET-MAD's energies favour large dipoles more than r²SCAN's do, so it probably exaggerates differences between layers. The slab's free faces can set its gap. The melt's height is fixed by an assumed volume for each oxide, which the added thickness mostly repeats.", "note": "This is one small glass. Its step scatters from glass to glass by 0.6 to 1.2 V, depending on the layer, so only the mean of many is a prediction. A state's shares are as the DFT code divides it among the atoms, and another division would give other shares.", "zero_of_the_shifts": "The blank only adds HfO₂ to HfO₂, which should shift nothing, yet its vacuum step lies 0.21 ± 0.05 V from that of the stack with no layer, for an unknown cause. So the zero of these shifts is unsure by about that much, and those from the blank were mostly more negative than the measured ones.", "threshold_shift_of_all_cells_V": {"mean": 0.135, "standard_error": 0.071, "cells": 126, "mean_from_the_stack_with_no_layer": 0.341}, "r2SCAN": {"vacuum_step_hafnia_less_silica_eV": -0.915, "slab_gap_eV": 4.327, "highest_filled_state_shares": {"O": 0.95, "Si": 0.0, "Hf": 0.04, "Be": 0.0, "Al": 0.01}, "lowest_empty_state_shares": {"O": 0.42, "Si": 0.0, "Hf": 0.58, "Be": 0.0, "Al": 0.0}, "threshold_shift_V": -0.627, "largest_force_left_eV_per_angstrom": 0.976, "dopants": {"Al": {"effective_coordination_number": 4.34, "oxygen_bond_angstrom": 1.808, "share_of_its_oxygens_on_Si": 0.11, "share_of_its_oxygens_on_Hf": 0.89}, "Be": {"effective_coordination_number": 2.72, "oxygen_bond_angstrom": 1.523, "share_of_its_oxygens_on_Si": 0.33, "share_of_its_oxygens_on_Hf": 0.67}}, "Si_O_Si_bridges": 44, "oxygens_on_one_Si": 8, "O_O_bonds": 0}, "structure_from_the_learned_potentials": {"cell_angstrom": [10.5, 10.5, 27.0], "elements": "O Si Si Si O O O Si O O O O O O O Si O O Si Si O O Si O O Si O O Si O Si O Si O Si O O O Si O O O O O Si Si O O O Si O O O O Si O O Si O O O O O Si O Si O Si Si Si O O O O O Hf O Hf O O Hf Hf Hf Hf Hf O O O Hf O O O O Hf O Hf O O O O O O O O O O O O O Hf O Hf Hf O Hf Hf O O O O Hf Hf O O O Hf O O Hf O Hf Hf Hf O O O Hf O O O O Hf O O O O O O Be Be Al Al O", "tags": "111010100110101011000100100011101000011111101111011010101000010100111010111121111111212121222221221212221222122122211111211122211122221122122121111111111", "positions_angstrom": [[1.674, 5.726, 11.926], [6.702, 9.034, 10.346], [1.692, 7.432, 11.689], [6.634, 8.382, 7.308], [6.36, 1.435, 12.974], [3.826, 2.789, 8.623], [8.005, 8.378, 11.022], [9.465, 2.589, 8.076], [0.504, 2.255, 7.612], [8.76, 6.872, 13.104], [1.41, 7.629, 10.11], [0.215, 10.23, 7.569], [5.382, 8.233, 10.866], [9.564, 5.928, 5.888], [6.562, 0.075, 10.819], [0.152, 10.073, 5.934], [0.242, 3.362, 11.297], [7.134, 3.35, 11.086], [8.408, 1.641, 5.639], [4.251, 2.934, 7.083], [5.741, 6.997, 7.31], [4.337, 10.184, 12.215], [5.97, 5.375, 7.231], [7.142, 5.053, 6.167], [7.134, 5.927, 11.056], [5.689, 0.572, 5.901], [8.088, 7.968, 6.765], [10.138, 7.206, 8.199], [10.464, 1.848, 10.706], [2.827, 3.644, 13.591], [6.466, 4.667, 10.316], [8.391, 1.663, 7.274], [4.027, 3.173, 10.178], [6.766, 9.087, 8.75], [2.854, 0.858, 5.947], [1.548, 0.157, 5.274], [4.211, 0.313, 5.231], [1.125, 1.053, 9.82], [0.262, 6.615, 9.523], [8.744, 2.777, 13.194], [4.876, 4.502, 10.571], [9.097, 0.662, 14.597], [2.601, 3.502, 10.758], [4.683, 4.481, 6.784], [8.372, 6.879, 11.545], [4.584, 8.556, 12.244], [5.356, 8.201, 13.571], [9.287, 2.156, 9.619], [3.076, 2.492, 6.022], [7.251, 2.91, 12.658], [0.992, 5.159, 9.451], [6.43, 4.784, 8.666], [9.644, 6.39, 10.662], [9.149, 4.119, 7.679], [5.761, 4.537, 14.883], [2.651, 0.53, 7.557], [3.21, 7.659, 12.232], [9.586, 7.378, 6.665], [9.504, 0.503, 5.24], [8.792, 3.213, 5.24], [6.974, 1.133, 5.05], [4.665, 1.926, 10.957], [6.045, 9.573, 6.395], [5.426, 0.765, 11.719], [5.433, 1.809, 6.937], [8.686, 4.574, 6.185], [0.69, 8.335, 12.536], [9.867, 1.575, 13.512], [1.346, 4.451, 10.878], [1.196, 0.878, 8.191], [10.055, 0.951, 11.98], [10.424, 8.464, 5.768], [8.2, 2.566, 18.192], [4.863, 5.723, 14.309], [1.507, 5.276, 18.047], [8.065, 6.616, 16.591], [10.136, 1.272, 20.135], [2.951, 5.472, 13.92], [4.902, 5.092, 18.088], [8.218, 5.118, 18.032], [4.498, 1.412, 16.472], [10.156, 4.291, 17.876], [10.022, 9.047, 17.396], [6.576, 9.111, 17.902], [6.636, 5.052, 21.523], [3.493, 8.128, 16.079], [4.888, 9.004, 21.888], [5.054, 3.47, 15.905], [4.888, 7.636, 20.417], [0.773, 8.553, 15.833], [3.132, 3.801, 19.937], [6.636, 6.519, 20.129], [10.14, 3.801, 19.94], [10.136, 5.05, 21.526], [3.134, 1.272, 20.132], [8.723, 1.417, 16.534], [4.883, 3.754, 21.888], [1.389, 9.0, 21.889], [8.913, 8.225, 15.7], [10.135, 6.52, 20.133], [2.874, 5.266, 15.958], [1.388, 3.753, 21.9], [1.385, 0.943, 21.95], [8.386, 0.946, 21.949], [6.785, 1.594, 15.823], [8.382, 6.198, 21.947], [6.643, 3.799, 19.94], [4.887, 0.944, 21.942], [4.808, 2.511, 18.206], [4.887, 2.385, 20.416], [6.644, 9.048, 19.934], [10.256, 7.771, 14.201], [1.386, 7.635, 20.414], [1.385, 6.197, 21.947], [8.387, 7.637, 20.415], [1.597, 6.727, 16.528], [6.382, 7.972, 16.233], [2.734, 0.417, 17.122], [1.492, 2.714, 18.34], [1.438, 8.089, 18.187], [10.136, 10.297, 21.52], [3.318, 9.136, 17.842], [0.055, 0.429, 17.122], [4.89, 7.96, 18.414], [3.138, 6.521, 20.133], [6.638, 10.3, 21.519], [10.138, 9.049, 19.933], [8.218, 10.225, 17.492], [6.476, 3.957, 17.794], [8.347, 7.802, 18.243], [1.385, 2.388, 20.424], [8.388, 2.389, 20.422], [3.135, 10.296, 21.519], [8.391, 3.755, 21.898], [5.092, 10.454, 15.027], [1.197, 6.429, 14.457], [3.135, 5.049, 21.524], [6.64, 1.271, 20.129], [5.085, 10.388, 17.696], [4.888, 6.197, 21.95], [8.39, 9.003, 21.89], [3.213, 4.116, 17.694], [3.135, 9.048, 19.932], [2.636, 2.513, 15.982], [10.245, 2.887, 16.478], [0.787, 2.002, 14.087], [6.414, 3.91, 13.555], [10.084, 6.036, 16.571], [2.053, 2.704, 14.48], [6.31, 0.832, 14.578], [5.027, 8.583, 15.223], [1.339, 1.64, 16.939], [6.958, 5.031, 15.883]]}, "structure_after_r2SCAN": {"cell_angstrom": [10.5, 10.5, 27.0], "elements": "O Si Si Si O O O Si O O O O O O O Si O O Si Si O O Si O O Si O O Si O Si O Si O Si O O O Si O O O O O Si Si O O O Si O O O O Si O O Si O O O O O Si O Si O Si Si Si O O O O O Hf O Hf O O Hf Hf Hf Hf Hf O O O Hf O O O O Hf O Hf O O O O O O O O O O O O O Hf O Hf Hf O Hf Hf O O O O Hf Hf O O O Hf O O Hf O Hf Hf Hf O O O Hf O O O O Hf O O O O O O Be Be Al Al O", "tags": "111010100110101011000100100011101000011111101111011010101000010100111010111121111111212121222221221212221222122122211111211122211122221122122121111111111", "positions_angstrom": [[1.198, 5.801, 12.052], [6.265, 9.151, 10.264], [1.361, 7.492, 11.771], [6.634, 8.382, 7.308], [5.856, 1.412, 12.797], [3.826, 2.789, 8.623], [7.41, 8.625, 11.231], [9.465, 2.589, 8.076], [0.504, 2.255, 7.612], [8.392, 7.168, 13.161], [1.207, 7.584, 10.175], [0.215, 10.23, 7.569], [4.927, 8.292, 10.676], [9.564, 5.928, 5.888], [5.916, 0.205, 10.534], [0.152, 10.073, 5.934], [0.27, 3.17, 11.469], [6.988, 3.345, 11.089], [8.408, 1.641, 5.639], [4.251, 2.934, 7.083], [5.741, 6.997, 7.31], [3.869, 10.169, 12.104], [5.97, 5.375, 7.231], [7.142, 5.053, 6.167], [6.936, 5.996, 11.102], [5.689, 0.572, 5.901], [8.088, 7.968, 6.765], [10.138, 7.206, 8.199], [10.45, 1.763, 10.7], [1.858, 3.761, 13.663], [6.372, 4.696, 10.328], [8.391, 1.663, 7.274], [3.788, 3.34, 10.133], [6.766, 9.087, 8.75], [2.854, 0.858, 5.947], [1.548, 0.157, 5.274], [4.211, 0.313, 5.231], [1.152, 1.049, 9.81], [-0.072, 6.725, 9.647], [8.365, 2.237, 13.114], [4.786, 4.529, 10.542], [8.929, -0.192, 14.118], [2.402, 4.014, 10.445], [4.683, 4.481, 6.784], [7.973, 7.154, 11.624], [4.218, 8.553, 12.128], [5.085, 8.272, 13.424], [9.308, 2.186, 9.622], [3.076, 2.492, 6.022], [6.949, 2.749, 12.618], [0.266, 5.152, 9.729], [6.43, 4.784, 8.666], [9.236, 6.96, 10.653], [9.149, 4.119, 7.679], [5.209, 4.286, 14.712], [2.651, 0.53, 7.557], [2.894, 7.616, 12.282], [9.586, 7.378, 6.665], [9.504, 0.503, 5.24], [8.792, 3.213, 5.24], [6.974, 1.133, 5.05], [4.024, 2.06, 11.068], [6.045, 9.573, 6.395], [4.86, 0.818, 11.574], [5.433, 1.809, 6.937], [8.686, 4.574, 6.185], [0.437, 8.484, 12.577], [9.542, 1.104, 13.37], [1.01, 4.51, 10.999], [1.196, 0.878, 8.191], [9.98, 0.736, 11.82], [10.424, 8.464, 5.768], [7.45, 2.472, 18.132], [4.212, 5.346, 14.072], [0.53, 5.048, 18.058], [7.333, 6.485, 16.544], [9.27, 1.118, 20.07], [2.246, 5.53, 14.079], [3.991, 4.956, 18.008], [7.346, 4.991, 18.003], [3.623, 1.284, 16.41], [9.241, 4.052, 17.827], [9.287, 8.928, 17.583], [5.736, 8.962, 17.856], [5.77, 4.897, 21.458], [3.017, 8.257, 15.766], [4.021, 8.849, 21.822], [4.573, 3.089, 15.646], [4.021, 7.481, 20.352], [0.291, 8.57, 16.051], [2.265, 3.646, 19.872], [5.769, 6.364, 20.064], [9.273, 3.646, 19.875], [9.269, 4.895, 21.461], [2.267, 1.117, 20.067], [8.006, 1.277, 16.67], [4.017, 3.599, 21.823], [0.522, 8.845, 21.824], [8.481, 8.034, 15.877], [9.268, 6.365, 20.068], [2.098, 5.332, 16.081], [0.522, 3.598, 21.835], [0.519, 0.788, 21.885], [7.519, 0.792, 21.884], [6.672, 1.443, 15.333], [7.516, 6.043, 21.882], [5.776, 3.644, 19.875], [4.02, 0.79, 21.877], [4.01, 2.389, 18.097], [4.02, 2.23, 20.351], [5.777, 8.894, 19.869], [9.738, 8.337, 14.204], [0.519, 7.48, 20.349], [0.518, 6.042, 21.882], [7.52, 7.482, 20.35], [0.488, 6.478, 16.486], [5.793, 7.969, 16.102], [1.909, 0.307, 16.939], [0.626, 2.5, 18.293], [0.597, 7.801, 18.218], [9.27, 10.142, 21.455], [2.454, 8.908, 17.545], [-0.702, 0.272, 17.109], [4.027, 7.817, 18.296], [2.271, 6.366, 20.068], [5.772, 10.145, 21.454], [9.272, 8.894, 19.868], [7.435, 10.086, 17.636], [5.562, 3.921, 17.731], [7.499, 7.624, 18.218], [0.519, 2.233, 20.358], [7.522, 2.234, 20.356], [2.269, 10.142, 21.454], [7.525, 3.6, 21.833], [4.517, 10.56, 14.923], [0.506, 6.572, 14.48], [2.268, 4.894, 21.459], [5.773, 1.116, 20.064], [4.256, 10.236, 17.544], [4.021, 6.042, 21.885], [7.523, 8.848, 21.825], [2.241, 4.004, 17.739], [2.269, 8.894, 19.867], [1.889, 2.571, 16.048], [9.498, 2.681, 16.383], [0.275, 1.642, 14.252], [6.245, 3.828, 13.557], [9.194, 5.603, 16.414], [1.308, 2.693, 14.537], [5.738, 0.834, 14.394], [4.543, 8.691, 15.03], [0.527, 1.53, 16.809], [6.086, 4.995, 15.878]]}, "run_times": ["melt and quench of 2 cells with the learned potential PET-MAD, 64 runs (153 atoms): 2,022 to 5,559 s each on 4 vCPUs (AMD EPYC, Intel Xeon).", "r²SCAN relaxation, 128 runs (153 atoms): 87 to 717 s each on 16 vCPUs (AMD EPYC, Intel Xeon).", "HSE06 single point, 4 runs (153 atoms): 352 to 826 s each on 16 vCPUs (AMD EPYC, Intel Xeon)."]}